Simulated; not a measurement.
{"formula": "Ti4NbCo", "space_group": "C2/m", "property": "relaxed structure and formation energy", "method": {"name": "r²SCAN", "program": "dft", "known_error": "On magnetic metals in our tests, it missed measured formation enthalpies by 0.08 eV per atom and volumes by 2% on average. Its competing phases and elements may have used any of our builds. Put on one zero, their energies agreed within 0.13 meV per atom in nine of ten, but about one magnetic run in fifty ended in another state."}, "notes": ["A learned potential took the relaxation's first steps, and DFT finished it. No distortion of lower symmetry was looked for, except any that an order of spins or orbitals brings, so the crystal may be unstable against one.", "The hull is built from a list of measured and predicted phases of these elements, in the same method. Most of those were relaxed by a learned potential and then loosely by DFT, which in a few left the potential's cell as it was.", "In our tests the cohesive energies of 22 transition metals missed by 0.4 eV per atom on average, and a compound carries its elements' errors in proportion.", "The states at the Fermi level are averaged over about 0.1 eV.", "A label such as Ti1 counts that element's sites, in the structure's order.", "The formation energy is relative to ω-Ti (lower in r²SCAN than its usual form), bcc Nb and ferromagnetic fcc Co (lower in r²SCAN than its usual form).", "Our list of phases has no other structure of this formula, so none was compared.", "r²SCAN puts the magnetic metals Cr, Fe and Co too low in energy beside many of their compounds, so one that has been made can seem unstable, most of all where that element is among its competing phases. In our tests, the formation energies of CoSb, Co₂P, Zr₂Co, HfCo₂, FeGe, FeSi and Cr₃Si lay about 0.1 to 0.2 eV per atom above measured ones, but those of Pt's alloys with Cr or Fe (CrPt₃, FePt, FePt₃ and Fe₃Pt) lay about as far below.", "r²SCAN can give a metal moments that are too large, or that the real one lacks, and can choose the wrong order."], "caution": "Some of these results are doubtful; see the notes after them.", "values": {"formation_energy_eV_per_atom": -0.044, "energy_above_hull_meV_per_atom": 92, "cohesive_energy_eV_per_atom": 5.03, "band_gap_eV": 0.0, "states_at_fermi_level_per_eV_per_atom": 1.09, "unenhanced_sommerfeld_coefficient_mJ_per_K2_per_mol_of_atoms": 2.57, "density_g_per_cm3": 5.95, "volume_Å3_per_atom": 15.97, "magnetic_order": "ferromagnetic", "kind_of_order_is_decided_in_this_method": false, "net_moment_μB_per_formula_unit": 0.37, "dimensions_of_bonding": 3, "is_polar": false, "nearest_neighbours_Å": {"Ti–Co": 2.52, "Ti–Nb": 2.76}, "neighbours": {"Ti1": "1 Co at 2.52 Å, 8 Ti (7 at 2.70 to 2.98 and 1 at 3.39 Å) and 3 Nb (2 at 2.76 and 1 at 3.21 Å) [2 more Co at 3.31 Å]", "Ti2": "2 Co at 2.64 Å, 8 Ti at 2.75 to 2.98 Å and 3 Nb (1 at 2.83 and 2 at 3.13 Å)", "Nb": "12 Ti at 2.76 to 3.21 Å and 2 Co at 2.81 Å", "Co": "6 Ti (2 at 2.52 and 4 at 2.64 Å) and 2 Nb at 2.81 Å"}, "lowest_mixture_of_other_formulas": [{"formula": "Ti", "share_of_atoms": 0.5}, {"formula": "TiCo", "space_group": "Pm-3m", "share_of_atoms": 0.333, "formation_energy_eV_per_atom": -0.408, "structure_is_from": "the Materials Project"}, {"formula": "Nb", "share_of_atoms": 0.167}], "energy_above_that_mixture_meV_per_atom": 92}, "structure": {"cell": {"a": 9.483, "b": 4.365, "c": 5.623, "beta": 124.59}, "sites": [["Ti", "4i", 0.3098, 0, 0.6722], ["Ti", "4i", 0.3482, 0, 0.1943], ["Nb", "2a", 0, 0, 0], ["Co", "2c", 0, 0, 0.5]], "relaxed_in": "r²SCAN", "before_relaxation": {"source": "a calculated one from the Alexandria database", "space_group": "C2/m", "cell": {"a": 9.502, "b": 4.338, "c": 5.703, "beta": 125.82}, "sites": [["Ti", "4i", 0.314, 0, 0.6737], ["Ti", "4i", 0.3468, 0, 0.1942], ["Nb", "2a", 0, 0, 0], ["Co", "2c", 0, 0, 0.5]]}}, "notes_on_the_results": {"notes": ["The magnetic order is undecided, since the lowest states are too close to rank with confidence."]}, "run_times": {"relaxation_and_ground_state": ["The learned potential PET-OMat, first guess at the structure, which DFT may not use (6 atoms): 9 s on 4 vCPUs (AMD EPYC).", "r²SCAN single point, 4 runs (6 atoms): from 11 s (96 k-points, spin-polarised) to 27 s (480 k-points, spin-polarised, light settings) on 4 vCPUs (Intel Xeon), summing to 66 s.", "r²SCAN single point, 12 runs (spin-polarised): from 9 s (6 atoms, 672 k-points, light settings) to 2.0 min (24 atoms, 288 k-points) on 16 vCPUs, summing to 7.7 min.", "r²SCAN relaxation, 3 runs (spin-polarised): from 34 s (6 atoms, 400 k-points, 7 steps) to 1.9 min (24 atoms, 112 k-points, 7 steps) on 16 vCPUs (Intel Xeon), summing to 3.2 min.", "r²SCAN single point with band energies (6 atoms, 1,152 k-points, bands at 636 k-points, spin-polarised): 39 s on 16 vCPUs (Intel Xeon).", "Together these used 3.2 vCPU-hours."]}}